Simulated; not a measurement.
{"formula": "NaAgFeBr5", "space_group": "C2/c", "property": "refractive index and optical absorption", "method": {"name": "r²SCAN+U+rVV10 by independent particles, moved to HSE06's gap, without excitons, local fields, phonons or spin–orbit coupling", "program": "dft", "known_error": "We have no test on magnets, and in our tests on 54 other crystals with direct gaps over 1.2 eV, it missed the refractive index measured below the gap by 3% on average."}, "notes": ["The onsets share the error of HSE06's gap. In our tests on 44 magnetic insulators of 3d metals, HSE06 missed the measured gap, mostly an edge of absorption, by 0.7 eV on average, and was usually too wide.", "The remaining notes are on the crystal's structure and ground state.", "In our tests on five chlorides and bromides, the gap in r²SCAN with a U was up to 1.5 eV too narrow.", "r²SCAN+U+rVV10 can choose the wrong magnetic order, or give one to a crystal that really has none."], "caution": "Some of these results are doubtful; see the notes after them.", "structure": {"cell": {"a": 9.465, "b": 11.684, "c": 9.322, "beta": 112.19}, "sites": [["Na", "4e", 0, 0.3395, 0.25], ["Ag", "4a", 0, 0, 0], ["Fe", "4e", 0, 0.6654, 0.25], ["Br", "4e", 0, 0.0966, 0.25], ["Br", "8f", 0.1386, 0.2211, 0.6406], ["Br", "8f", 0.1671, 0.4545, 0.9456]], "relaxed_in": "r²SCAN+U+rVV10 (U = 2.5 eV on Fe)", "starting_structure": "a calculated one from the Alexandria database"}, "values": {"refractive_index_at_long_wavelengths": 2.1, "electronic_permittivity": 4.39, "refractive_index_at_589_nm": 2.06, "refractive_index_at_589_nm_by_polarisation": {"at 14° from c": 2.01, "at 41° from b": 2.06, "at 40° from a": 2.1}, "birefringence_at_long_wavelengths": 0.124, "birefringence_at_589_nm": 0.086, "abbe_number": null, "onset_of_direct_absorption_at_1_per_μm_eV": 1.61, "onset_above_band_gap_eV": 0.01, "onset_of_direct_absorption_at_10_per_μm_eV": 1.66, "direct_absorption_at_589_nm_per_μm": 9.5, "efficiency_of_an_ideal_solar_cell_0.5_μm_thick_by_direct_absorption_percent": 30.0}, "ground_state": {"method": "r²SCAN+U+rVV10", "program": "dft", "energy_above_hull_meV_per_atom": 60, "magnetic_order": "antiferromagnetic"}, "notes_on_the_results": {"notes": ["Every transition is moved up by 0.81 eV, which makes the least direct gap 1.61 eV, as in HSE06. That is also its band gap, to within 0.02 eV.", "The transition across r²SCAN+U+rVV10's least direct gap is weak: its Kane energy 2|p|²/m is 0.13 eV, as a mean over polarisations. That is summed over the 2 transitions within about 0.03 eV of the lowest. No transition at that point up to 3.0 eV higher has a mean Kane energy of 1 eV. But absorption is strong just above that gap, so the transition across the least direct gap doesn't describe the edge.", "The polarisations' onsets lie close together: their spread, from where one reaches 1 per μm to where all do, is 0.03 eV.", "Up to 9 eV, the mean ε₂, smoothed by 0.1 eV, has peaks of 3.2 at 1.8 eV, 1.8 at 3.3 eV, 1.7 at 4.0 eV and 2.7 at 6.8 eV.", "Light of 589 nm lies above the direct gap, so the index there is the real part of a complex one, which we haven't tested and which can change fast with the wavelength. The mean index rises by 0.1696 from 656 to 486 nm, for an Abbe number of 6.2, which doesn't count, since the crystal absorbs at or near those wavelengths.", "Sunlight (AM1.5G) offers 25.6 mA/cm² above the band gap of 1.60 eV, of which a film 500 nm thick on a mirror, with no reflection at its front, absorbs 25.1. With only the radiative loss of a perfect absorber with that gap, a film's efficiency would be 30.0%. That is as uncertain as the absorption near the edge.", "The shift exceeds the gap that it corrects, so the strength of the absorption near the edge is uncertain. Where that absorption is strong, the index is uncertain too, even at long wavelengths. In a magnet one shift for all transitions is crude, and those within an ion's own shell, which colour many such crystals, are missing."]}, "run_times": {"this_property": ["HSE06 single point with band energies (32 atoms, 6 k-points, bands at 9 k-points, spin-polarised): 1.7 min on 32 vCPUs (Intel Xeon).", "r²SCAN+U+rVV10 single point with independent-particle optics (32 atoms, 48 k-points, 12-point k-mesh for the optics, 345 bands, k·p interpolation between the k-points, spin-polarised): 4.1 min on 16 vCPUs (Intel Xeon).", "r²SCAN+U+rVV10 single point with independent-particle optics (32 atoms, 48 k-points, 1 k-point for the optics, 70 empty bands, spin-polarised): 2.4 min on 16 vCPUs (Intel Xeon).", "Together these used 2.7 vCPU-hours."]}}